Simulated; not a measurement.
{"material": "amorphous Hf₆₂Al₂₇Zr₁₁ oxide", "nominal_atomic_percent": {"Al": 9.42, "Hf": 21.64, "O": 65.1, "Zr": 3.84}, "how_its_cells_were_made": "The learned potential PET-MAD-S 1.6 cooled 6 melts of about 102 atoms (starting temperature 4000 to 4500 K) at 88 to 98 K/ps, with its pressure corrected to DFT's, to 45% of their starting temperature, and then to 300 K in a few ps. VASP, in r²SCAN+rVV10 without spin, then relaxed each glass's atoms and volume at 0 K. Springs kept the hot anions from pairing. So fast a quench leaves more disorder than a real glass has, and the composition may really crystallise or unmix.", "cell": "Number 1 of 6. One cell's values scatter about the glass's.", "atoms_in_the_cell": {"Al": 10, "Hf": 22, "O": 67, "Zr": 4}, "structure": {"method": "A learned potential's quench, last relaxed in r²SCAN+rVV10 by our DFT code.", "cubic_cell_side_angstrom": 10.699, "positions_angstrom": {"Al": [[7.92, 6.34, 1.37], [8.63, 5.68, 9.58], [2.6, 4.85, 5.91], [8.69, 7.27, 4.08], [9.3, 1.21, 4.24], [6.8, 2.01, 2.87], [2.87, 5.93, 3.2], [1.23, 3.09, 3.28], [8.26, 4.28, 3.83], [10.55, 3.29, 9.36]], "Hf": [[6.08, 1.98, 10.05], [3.19, 3.11, 9.42], [2.22, 0.32, 8.41], [6.88, 9.04, 10.23], [5.07, 8.24, 2.14], [3.32, 0.91, 1.44], [5.17, 5.56, 0.09], [8.39, 9.72, 2.76], [9.91, 8.43, 8.81], [1.68, 6.19, 8.32], [5.66, 5.7, 4.31], [9.73, 6.0, 6.67], [0.71, 2.26, 6.22], [0.31, 9.23, 5.63], [4.2, 2.85, 4.05], [0.15, 0.24, 0.26], [1.21, 4.93, 0.84], [5.21, 4.99, 7.44], [7.2, 8.79, 6.56], [4.07, 8.25, 8.91], [9.09, 3.03, 1.2], [3.67, 8.19, 5.62]], "O": [[10.31, 6.31, 8.82], [8.36, 7.33, 10.38], [8.7, 4.88, 2.16], [1.32, 4.25, 9.48], [7.64, 2.06, 8.66], [6.0, 8.75, 8.4], [10.08, 7.28, 5.12], [1.04, 0.32, 6.47], [9.36, 9.59, 6.97], [0.69, 7.97, 7.41], [8.7, 2.64, 3.21], [9.17, 4.32, 5.46], [10.11, 2.75, 7.78], [9.85, 1.93, 10.23], [4.3, 1.43, 8.52], [4.41, 4.49, 5.55], [9.13, 1.56, 6.01], [0.23, 10.61, 8.84], [0.14, 8.91, 10.61], [5.99, 0.07, 10.25], [1.56, 4.83, 2.86], [7.74, 8.64, 4.6], [3.5, 9.78, 7.39], [9.72, 4.46, 10.46], [2.88, 9.63, 9.91], [7.2, 5.2, 10.64], [6.5, 3.59, 3.88], [7.68, 5.9, 4.33], [4.23, 4.8, 3.09], [2.1, 9.02, 4.86], [3.23, 7.22, 7.34], [8.53, 9.9, 9.44], [7.57, 0.6, 3.69], [2.66, 2.17, 2.84], [5.04, 6.32, 8.97], [2.73, 6.33, 4.9], [1.99, 1.45, 10.33], [0.77, 6.74, 1.13], [0.37, 3.09, 1.65], [6.18, 6.37, 1.97], [7.15, 2.33, 1.08], [4.31, 2.22, 0.29], [4.37, 1.52, 5.49], [0.9, 5.18, 6.65], [3.21, 7.18, 1.99], [2.01, 2.27, 7.82], [5.21, 3.87, 9.36], [3.96, 9.79, 1.86], [8.44, 7.41, 7.5], [9.94, 10.17, 4.17], [3.23, 4.69, 0.29], [3.17, 4.68, 7.73], [5.35, 9.35, 5.81], [7.13, 0.09, 7.04], [2.49, 7.14, 9.86], [5.09, 1.59, 2.75], [4.86, 7.54, 4.01], [9.34, 0.34, 1.58], [6.81, 9.22, 1.61], [0.21, 2.02, 4.24], [5.12, 7.84, 0.1], [5.87, 6.51, 6.24], [8.35, 4.9, 7.98], [2.12, 3.37, 5.05], [6.19, 3.35, 6.84], [8.79, 7.63, 2.39], [1.54, 10.38, 1.56]], "Zr": [[5.12, 0.45, 6.87], [1.95, 8.4, 0.81], [9.04, 0.64, 8.03], [8.08, 3.23, 6.91]]}}, "density": {"method": "The volume that VASP's r²SCAN+rVV10 gave after the learned potential's quench.", "known_error": "It was 4% from the measured density (root mean square) in 45 oxide glasses and dense films.", "g_per_cm3": 7.64}, "thermal_conductivity": {"method": "Calculated by the harmonic theory of Allen and Feldman, in r²SCAN+rVV10 without spin, by our plane-wave PAW DFT code. That relaxed the cell's atoms again at its volume, to 0.003 eV/Å, and found its force constants by perturbation theory, at 500 eV and Γ. They were interpolated to 4×4×4 wavevectors, with the long-ranged forces of the Born charges. A mode's diffusivity sums its couplings to the others by the heat flux, and we gave that sum's delta function a Gaussian's standard deviation of 1.2 meV, which is four spacings of the lower half of the modes. The modes have Bose–Einstein statistics, and the structure is frozen at every temperature. Anharmonicity, the long free paths of sound waves, any electrons' heat and a film's interfaces are left out.", "known_error": "It usually reads low, and it failed its check on films. For about 55 bulk oxide glasses at room temperature, it gave a median 0.8 of the measured value, and 0.65 to 1.1 for eight in ten. About a quarter of those were measured as diffusivities, which we multiplied by our own heat capacities. For 19 oxide and nitride films the median was 0.8 too, but that range was 0.5 to 1.6, and it predicted the changes between one laboratory's films no better than assuming none. In–Zn and In–Ga–Zn oxides read 0.45 to 0.75, and no oxide of Hf or Zr could be checked. Other temperatures are nearly unchecked, and the cold values can be much lower still, as Si₃N₄'s was at 100 K.", "at_300_k_w_per_m_k": 0.843, "along_x_y_and_z_at_300_k_w_per_m_k": [0.843, 0.892, 0.794], "by_temperature_w_per_m_k": {"100 K": 0.379, "150 K": 0.546, "200 K": 0.676, "250 K": 0.773, "300 K": 0.843, "400 K": 0.932, "500 K": 0.983, "600 K": 1.01}}, "dielectric_response": {"method": "Perturbation theory in r²SCAN+rVV10 by our DFT code, on a shifted 2×2×2 mesh, with the ions' part from the harmonic modes at Γ. One soft mode can dominate that part in a cell.", "known_error": "These weren't themselves checked against measurements. In 356 oxide cells both constants were a median 2% above those of a method in VASP, whose static constant erred by about 25% against measured oxides. That one was 1.6 to 1.8 times too high for five of nine films with much La or Zr, and only 0.4 to 0.6 of the four highest measured constants, those of Nb₂O₅, SrTa₂O₆, LaLuO₃ and a bismuth borate.", "electronic_dielectric_constant": 4.05, "static_dielectric_constant": 17.9, "mean_born_charges_e": {"Al": 3.01, "Hf": 4.87, "O": -2.34, "Zr": 4.89}}, "run_times": ["r²SCAN+rVV10 relaxation, perturbation theory with a field and Allen–Feldman sums in our DFT code (103 atoms): 772 s on 16 vCPUs (AMD EPYC)."]}